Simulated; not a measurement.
{"formula": "C11H14N2O6S", "space_group": "P2_1", "property": "electric field gradients and quadrupole couplings", "method": {"name": "r²SCAN+rVV10", "program": "dft", "known_error": "In our tests on 74 crystals, 83 quadrupole couplings of various elements lay typically 10% from the measured ones, and within 25% four times in five, though small ones can be far off."}, "notes": ["The gradients are for atoms at rest. Vzz is the tensor's principal value of largest size. A coupling is the size of eQVzz/h, for the isotope's tabulated quadrupole moment Q (Stone, IAEA, INDC(NDS)-0833, 2021). A site's number counts its element's sites in the structure's order.", "Our tests had no ²H, and no ¹⁴N in a molecule. Where water or a CH₃, NH₃ or NH₄ group turns, a measured coupling is an average, and can be far smaller.", "The remaining notes are on the crystal's structure and ground state.", "In a crystal of molecules, the gap in r²SCAN+rVV10 was typically 35 to 45% narrower than by G₀W₀ in our tests."], "caution": "Some of these results are doubtful; see the notes after them.", "values": {"sites": {"C1": {"Vzz_1e21_V_per_m2": 3.16, "asymmetry": 0.19}, "C2": {"Vzz_1e21_V_per_m2": 3.88, "asymmetry": 0.71}, "C3": {"Vzz_1e21_V_per_m2": -1.77, "asymmetry": 0.41}, "C4": {"Vzz_1e21_V_per_m2": 2.95, "asymmetry": 0.14}, "C5": {"Vzz_1e21_V_per_m2": 2.34, "asymmetry": 0.52}, "C6": {"Vzz_1e21_V_per_m2": 2.26, "asymmetry": 0.25}, "C7": {"Vzz_1e21_V_per_m2": 2.03, "asymmetry": 0.21}, "C8": {"Vzz_1e21_V_per_m2": -1.29, "asymmetry": 0.92}, "C9": {"Vzz_1e21_V_per_m2": -3.61, "asymmetry": 0.12}, "C10": {"Vzz_1e21_V_per_m2": 4.89, "asymmetry": 0.05}, "C11": {"Vzz_1e21_V_per_m2": 3.91, "asymmetry": 0.38}, "H1": {"Vzz_1e21_V_per_m2": 2.87, "asymmetry": 0.05, "isotope": "2H", "quadrupole_coupling_size_MHz": 0.199, "highest_NQR_line_MHz": 0.152}, "H2": {"Vzz_1e21_V_per_m2": 2.83, "asymmetry": 0.06, "isotope": "2H", "quadrupole_coupling_size_MHz": 0.195, "highest_NQR_line_MHz": 0.149}, "H3": {"Vzz_1e21_V_per_m2": 2.64, "asymmetry": 0.06, "isotope": "2H", "quadrupole_coupling_size_MHz": 0.182, "highest_NQR_line_MHz": 0.14}, "H4": {"Vzz_1e21_V_per_m2": 2.08, "asymmetry": 0.14, "isotope": "2H", "quadrupole_coupling_size_MHz": 0.144, "highest_NQR_line_MHz": 0.113}, "H5": {"Vzz_1e21_V_per_m2": 2.76, "asymmetry": 0.03, "isotope": "2H", "quadrupole_coupling_size_MHz": 0.191, "highest_NQR_line_MHz": 0.144}, "H6": {"Vzz_1e21_V_per_m2": 2.76, "asymmetry": 0.11, "isotope": "2H", "quadrupole_coupling_size_MHz": 0.191, "highest_NQR_line_MHz": 0.148}, "H7": {"Vzz_1e21_V_per_m2": 2.83, "asymmetry": 0.06, "isotope": "2H", "quadrupole_coupling_size_MHz": 0.196, "highest_NQR_line_MHz": 0.15}, "H8": {"Vzz_1e21_V_per_m2": 3.19, "asymmetry": 0.17, "isotope": "2H", "quadrupole_coupling_size_MHz": 0.221, "highest_NQR_line_MHz": 0.175}, "H9": {"Vzz_1e21_V_per_m2": 2.75, "asymmetry": 0.07, "isotope": "2H", "quadrupole_coupling_size_MHz": 0.19, "highest_NQR_line_MHz": 0.146}, "H10": {"Vzz_1e21_V_per_m2": 3.41, "asymmetry": 0.17, "isotope": "2H", "quadrupole_coupling_size_MHz": 0.236, "highest_NQR_line_MHz": 0.187}, "H11": {"Vzz_1e21_V_per_m2": 2.64, "asymmetry": 0.04, "isotope": "2H", "quadrupole_coupling_size_MHz": 0.182, "highest_NQR_line_MHz": 0.139}, "H12": {"Vzz_1e21_V_per_m2": 2.88, "asymmetry": 0.09, "isotope": "2H", "quadrupole_coupling_size_MHz": 0.199, "highest_NQR_line_MHz": 0.154}, "H13": {"Vzz_1e21_V_per_m2": 2.79, "asymmetry": 0.25, "isotope": "2H", "quadrupole_coupling_size_MHz": 0.192, "highest_NQR_line_MHz": 0.156}, "H14": {"Vzz_1e21_V_per_m2": 2.63, "asymmetry": 0.09, "isotope": "2H", "quadrupole_coupling_size_MHz": 0.182, "highest_NQR_line_MHz": 0.14}, "O1": {"Vzz_1e21_V_per_m2": -14.5, "asymmetry": 0.13, "isotope": "17O", "quadrupole_coupling_size_MHz": 8.96, "highest_NQR_line_MHz": 2.68}, "O2": {"Vzz_1e21_V_per_m2": 12.1, "asymmetry": 0.23, "isotope": "17O", "quadrupole_coupling_size_MHz": 7.52, "highest_NQR_line_MHz": 2.23}, "O3": {"Vzz_1e21_V_per_m2": 11.8, "asymmetry": 0.3, "isotope": "17O", "quadrupole_coupling_size_MHz": 7.3, "highest_NQR_line_MHz": 2.15}, "O4": {"Vzz_1e21_V_per_m2": 12.1, "asymmetry": 0.09, "isotope": "17O", "quadrupole_coupling_size_MHz": 7.49, "highest_NQR_line_MHz": 2.24}, "O5": {"Vzz_1e21_V_per_m2": -11.4, "asymmetry": 0.9, "isotope": "17O", "quadrupole_coupling_size_MHz": 7.06, "highest_NQR_line_MHz": 1.9}, "O6": {"Vzz_1e21_V_per_m2": 16.7, "asymmetry": 0.64, "isotope": "17O", "quadrupole_coupling_size_MHz": 10.4, "highest_NQR_line_MHz": 2.91}, "N1": {"Vzz_1e21_V_per_m2": -11.1, "asymmetry": 0.36, "Vzz_axis": "at 82° to the line to its nearest atom, an H", "isotope": "14N", "quadrupole_coupling_size_MHz": 5.49, "highest_NQR_line_MHz": 4.61}, "N2": {"Vzz_1e21_V_per_m2": -5.8, "asymmetry": 0.32, "Vzz_axis": "at 89° to the line to its nearest atom, an H", "isotope": "14N", "quadrupole_coupling_size_MHz": 2.87, "highest_NQR_line_MHz": 2.38}, "S": {"Vzz_1e21_V_per_m2": 3.62, "asymmetry": 0.42, "isotope": "33S", "quadrupole_coupling_size_MHz": 6.08, "highest_NQR_line_MHz": 3.13}}}, "structure": {"cell": {"a": 7.04, "b": 8.991, "c": 10.821, "beta": 107.37}, "sites": [["C", "2a", 0.004, 0, 0.4471], ["C", "2a", 0.0227, 0.6102, 0.9247], ["C", "2a", 0.0543, 0.391, 0.6488], ["C", "2a", 0.0791, 0.7809, 0.3403], ["C", "2a", 0.1814, 0.4888, 0.9524], ["C", "2a", 0.1943, 0.9973, 0.5318], ["C", "2a", 0.2713, 0.7787, 0.4243], ["C", "2a", 0.3028, 0.4925, 0.097], ["C", "2a", 0.3299, 0.888, 0.5202], ["C", "2a", 0.3478, 0.2829, 0.3994], ["C", "2a", 0.468, 0.3797, 0.1193], ["H", "2a", 0.0316, 0.6955, 0.2668], ["H", "2a", 0.1009, 0.5845, 0.5441], ["H", "2a", 0.1056, 0.3813, 0.9324], ["H", "2a", 0.2347, 0.1555, 0.0584], ["H", "2a", 0.2052, 0.462, 0.1544], ["H", "2a", 0.2113, 0.3085, 0.3235], ["H", "2a", 0.2422, 0.0792, 0.6083], ["H", "2a", 0.2356, 0.8573, 0.8511], ["H", "2a", 0.3203, 0.2839, 0.4933], ["H", "2a", 0.3217, 0.0405, 0.8487], ["H", "2a", 0.3637, 0.6035, 0.1241], ["H", "2a", 0.373, 0.6925, 0.4144], ["H", "2a", 0.3835, 0.6034, 0.8698], ["H", "2a", 0.4032, 0.1745, 0.3803], ["O", "2a", 0.0351, 0.7249, 0.8676], ["O", "2a", 0.1242, 0.0783, 0.0284], ["O", "2a", 0.3344, 0.2433, 0.805], ["O", "2a", 0.4299, 0.4547, 0.687], ["O", "2a", 0.4304, 0.2433, 0.1089], ["O", "2a", 0.4867, 0.3976, 0.3948], ["N", "2a", 0.3094, 0.5049, 0.8712], ["N", "2a", 0.3484, 0.9299, 0.8556], ["S", "2a", 0.2988, 0.3927, 0.7531]], "relaxed_in": "r²SCAN+rVV10", "starting_structure": "a measured one from the Crystallography Open Database"}, "ground_state": {"method": "r²SCAN+rVV10", "program": "dft", "energy_above_hull_meV_per_atom": 210, "magnetic_order": "none"}, "notes_on_the_results": {"notes": ["By Löwdin's projections, N1's p orbital along the axis of Vzz holds 1.78 electrons, and the two across it 1.25 each on average; N2's p orbital along the axis of Vzz holds 1.59 electrons, and the two across it 1.30 each on average. These counts move charge from anions to cations, so they compare only between sites with like neighbours, and to about 0.03 electron. In our tests such counts followed large changes of a gradient, but not always those of about 10%.", "Where the asymmetry is near 1, Vzz's sign and axis say little."]}, "run_times": {"this_property": ["r²SCAN+rVV10 single point with electric field gradients (68 atoms, 72 k-points): 68 s on 16 vCPUs (Intel Xeon).", "r²SCAN+rVV10 single point (68 atoms, 72 k-points): 96 s on 16 vCPUs (Intel Xeon).", "Together these used 44 vCPU-minutes."]}}